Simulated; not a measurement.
{"series": "dissociative adsorption, as the reaction changes (crystal: InP; face: (001)-2×4 with mixed dimers; cover of the other sites: none; at the two atoms of one dimer (bare In and bare P))", "what_changes": "the reaction", "about": "These values are gathered from the members' own records, and the series may have further members that aren't given here. A pair of members is compared in the methods that have both. The methods disagree on it if two put it in opposite orders, each by more than any stated margin, and it's otherwise too close to tell if one is within that margin. Signs are counted likewise. A percentage is null where the mean size is within the margin. Agreement between methods doesn't show that they're right.", "quantities": [{"quantity": "the barrier from the lowest earlier minimum on the surface to the saddle, in eV", "methods_and_checks": ["Plane-wave PAW DFT on slabs in the DFT code, with no zero-point terms. A learned potential proposed the structures, r²SCAN+rVV10 converged them, and any other method is a single point on those. This sort of step missed our check against measurements. Against 3 measured activation energies of hydrides' and HCl's sticking on Si(001) and Ge(001), with zero-point terms added and the lowest of our mechanisms for each, r²SCAN+rVV10 was off by 0.33 eV on average (98% of their mean size), and too low in each. On the same structures the error was 0.26 eV (77%) in HSE06-D3(BJ), 0.21 eV (62%) in rev-vdW-DF2, 0.19 eV (57%) in RPBE. An apparent activation energy of sticking is only a rough measure of the saddle's energy from the gas. RPBE has no dispersion term, so can put a state that dispersion binds, as it does a large adsorbed molecule, far too high. The methods' agreement is therefore also counted without it."], "members": [{"member": "Al(CH₃)₃(g) → Al(CH₃)₂* + CH₃*", "r²SCAN+rVV10": 0.1, "HSE06-D3(BJ)": 0.07, "rev-vdW-DF2": 0.04, "RPBE": 0.0, "ωB97M-V": 0.03}, {"member": "AsH₂C(CH₃)₃(g) → AsHC(CH₃)₃* + H*", "r²SCAN+rVV10": 1.0, "HSE06-D3(BJ)": 1.14, "rev-vdW-DF2": 0.96, "RPBE": 0.54, "ωB97M-V": 1.35}, {"member": "AsH₃(g) → AsH₂* + H*", "r²SCAN+rVV10": 0.82, "HSE06-D3(BJ)": 0.9, "rev-vdW-DF2": 0.81, "RPBE": 0.67, "ωB97M-V": 1.12}, {"member": "CBr₄(g) → CBr₃* + Br*", "note": "Its reaction energy is for the product in which CBr₃ goes to the P atom and Br to the In atom, and its other values are for a path on which CBr₃ goes to the In atom and Br to the P atom.", "r²SCAN+rVV10": 0.66, "HSE06-D3(BJ)": 0.79, "rev-vdW-DF2": 0.59, "RPBE": 0.46, "ωB97M-V": 0.99}, {"member": "CCl₄(g) → CCl₃* + Cl*", "r²SCAN+rVV10": 0.35, "HSE06-D3(BJ)": 0.6, "rev-vdW-DF2": 0.32, "RPBE": 0.22}, {"member": "Ga(CH₃)₃(g) → Ga(CH₃)₂* + CH₃*", "note": "A path with no barrier was found."}, {"member": "Ga(C₂H₅)₃(g) → Ga(C₂H₅)₂* + C₂H₅*", "note": "Its value was withheld."}, {"member": "GaCl₃(g) → GaCl₂* + Cl*", "note": "Its own record lists a doubt. Its saddle is very loose, or another motion's.", "r²SCAN+rVV10": 0.44, "HSE06-D3(BJ)": 0.38, "rev-vdW-DF2": 0.34, "RPBE": 0.32, "ωB97M-V": 0.4}, {"member": "H₂O(g) → OH* + H*", "r²SCAN+rVV10": 0.89, "HSE06-D3(BJ)": 0.97, "rev-vdW-DF2": 0.88, "RPBE": 0.87, "ωB97M-V": 1.06}, {"member": "H₂S(g) → SH* + H*", "r²SCAN+rVV10": 0.27, "HSE06-D3(BJ)": 0.36, "rev-vdW-DF2": 0.33, "RPBE": 0.21, "ωB97M-V": 0.57}, {"member": "In(CH₃)₃(g) → In(CH₃)₂* + CH₃*", "note": "Its value was withheld."}, {"member": "PH₂C(CH₃)₃(g) → PHC(CH₃)₃* + H*", "r²SCAN+rVV10": 1.12, "HSE06-D3(BJ)": 1.22, "rev-vdW-DF2": 1.09, "RPBE": 0.82, "ωB97M-V": 1.43}, {"member": "Sb(CH₃)₃(g) → Sb(CH₃)₂* + CH₃*", "r²SCAN+rVV10": 2.48, "HSE06-D3(BJ)": 2.62, "rev-vdW-DF2": 2.25, "RPBE": 2.34}, {"member": "SiH₄(g) → SiH₃* + H*", "r²SCAN+rVV10": 0.76, "HSE06-D3(BJ)": 0.72, "rev-vdW-DF2": 0.8, "RPBE": 0.86, "ωB97M-V": 0.95}, {"member": "Si₂H₆(g) → SiH₃* + SiH₃*", "note": "Its own record lists a doubt. Its reaction energy is for the product in which SiH₃ goes to the In atom and SiH₃ to the P atom, and its other values are for a path on which SiH₃ goes to the P atom and SiH₃ to the In atom.", "r²SCAN+rVV10": 1.0, "HSE06-D3(BJ)": 0.95, "rev-vdW-DF2": 1.01, "RPBE": 1.04}, {"member": "Zn(CH₃)₂(g) → ZnCH₃* + CH₃*", "note": "A path with no barrier was found."}, {"member": "Zn(C₂H₅)₂(g) → ZnC₂H₅* + C₂H₅*", "note": "A path with no barrier was found."}], "agreement": {"margin": 0.03, "all methods but RPBE": {"on_each_member's_sign": {"agree": 11, "disagree": 0, "too_close_to_tell": 1}, "on_each_pair's_order": {"agree": 58, "disagree": 5, "too_close_to_tell": 3}}, "all methods": {"on_each_member's_sign": {"agree": 11, "disagree": 0, "too_close_to_tell": 1}, "on_each_pair's_order": {"agree": 51, "disagree": 12, "too_close_to_tell": 3}}, "HSE06-D3(BJ) against r²SCAN+rVV10": {"on_each_member's_sign": {"agree": 12, "disagree": 0}, "on_each_pair's_order": {"agree": 61, "disagree": 2, "too_close_to_tell": 3}, "mean_difference": 0.0692, "mean_absolute_difference_as_percent_of_the_mean_size": 12.0, "mean_absolute_difference_in_changes_between_members_as_percent_of_their_mean_size": 17.3}, "rev-vdW-DF2 against r²SCAN+rVV10": {"on_each_member's_sign": {"agree": 12, "disagree": 0}, "on_each_pair's_order": {"agree": 61, "disagree": 0, "too_close_to_tell": 5}, "mean_difference": -0.0392, "mean_absolute_difference_as_percent_of_the_mean_size": 7.0, "mean_absolute_difference_in_changes_between_members_as_percent_of_their_mean_size": 12.8}, "ωB97M-V against r²SCAN+rVV10": {"on_each_member's_sign": {"agree": 8, "disagree": 0, "too_close_to_tell": 1}, "on_each_pair's_order": {"agree": 33, "disagree": 3}, "mean_difference": 0.204, "mean_absolute_difference_as_percent_of_the_mean_size": 34.0, "mean_absolute_difference_in_changes_between_members_as_percent_of_their_mean_size": 43.4}, "RPBE against r²SCAN+rVV10": {"on_each_member's_sign": {"agree": 11, "disagree": 0, "too_close_to_tell": 1}, "on_each_pair's_order": {"agree": 56, "disagree": 7, "too_close_to_tell": 3}, "mean_difference": -0.128, "mean_absolute_difference_as_percent_of_the_mean_size": 18.4, "mean_absolute_difference_in_changes_between_members_as_percent_of_their_mean_size": 26.4}}}, {"quantity": "the largest rise on the whole way from the reactants to the products, any desorption included, in eV", "methods_and_checks": ["Plane-wave PAW DFT on slabs in the DFT code, with no zero-point terms. A learned potential proposed the structures, r²SCAN+rVV10 converged them, and any other method is a single point on those. This sort of step missed our check against measurements. Against 3 measured activation energies of hydrides' and HCl's sticking on Si(001) and Ge(001), with zero-point terms added and the lowest of our mechanisms for each, r²SCAN+rVV10 was off by 0.33 eV on average (98% of their mean size), and too low in each. On the same structures the error was 0.26 eV (77%) in HSE06-D3(BJ), 0.21 eV (62%) in rev-vdW-DF2, 0.19 eV (57%) in RPBE. An apparent activation energy of sticking is only a rough measure of the saddle's energy from the gas. RPBE has no dispersion term, so can put a state that dispersion binds, as it does a large adsorbed molecule, far too high. The methods' agreement is therefore also counted without it."], "members": [{"member": "Al(CH₃)₃(g) → Al(CH₃)₂* + CH₃*", "r²SCAN+rVV10": 0.1, "HSE06-D3(BJ)": 0.07, "rev-vdW-DF2": 0.04, "RPBE": 0.0, "ωB97M-V": 0.03}, {"member": "AsH₂C(CH₃)₃(g) → AsHC(CH₃)₃* + H*", "r²SCAN+rVV10": 1.0, "HSE06-D3(BJ)": 1.14, "rev-vdW-DF2": 0.96, "RPBE": 0.59, "ωB97M-V": 1.35}, {"member": "AsH₃(g) → AsH₂* + H*", "r²SCAN+rVV10": 0.82, "HSE06-D3(BJ)": 0.9, "rev-vdW-DF2": 0.81, "RPBE": 0.67, "ωB97M-V": 1.12}, {"member": "CBr₄(g) → CBr₃* + Br*", "note": "Its reaction energy is for the product in which CBr₃ goes to the P atom and Br to the In atom, and its other values are for a path on which CBr₃ goes to the In atom and Br to the P atom.", "r²SCAN+rVV10": 0.66, "HSE06-D3(BJ)": 0.79, "rev-vdW-DF2": 0.59, "RPBE": 0.46, "ωB97M-V": 0.99}, {"member": "CCl₄(g) → CCl₃* + Cl*", "r²SCAN+rVV10": 0.35, "HSE06-D3(BJ)": 0.6, "rev-vdW-DF2": 0.32, "RPBE": 0.34}, {"member": "Ga(CH₃)₃(g) → Ga(CH₃)₂* + CH₃*", "note": "A path with no barrier was found. The rise from the adsorbed complex is unknown."}, {"member": "Ga(C₂H₅)₃(g) → Ga(C₂H₅)₂* + C₂H₅*", "note": "Its value was withheld."}, {"member": "GaCl₃(g) → GaCl₂* + Cl*", "note": "Its own record lists a doubt. Its saddle is very loose, or another motion's.", "r²SCAN+rVV10": 0.44, "HSE06-D3(BJ)": 0.38, "rev-vdW-DF2": 0.34, "RPBE": 0.35, "ωB97M-V": 0.4}, {"member": "H₂O(g) → OH* + H*", "r²SCAN+rVV10": 0.89, "HSE06-D3(BJ)": 0.97, "rev-vdW-DF2": 0.88, "RPBE": 0.87, "ωB97M-V": 1.06}, {"member": "H₂S(g) → SH* + H*", "r²SCAN+rVV10": 0.27, "HSE06-D3(BJ)": 0.36, "rev-vdW-DF2": 0.33, "RPBE": 0.21, "ωB97M-V": 0.57}, {"member": "In(CH₃)₃(g) → In(CH₃)₂* + CH₃*", "note": "Its value was withheld."}, {"member": "PH₂C(CH₃)₃(g) → PHC(CH₃)₃* + H*", "r²SCAN+rVV10": 1.12, "HSE06-D3(BJ)": 1.22, "rev-vdW-DF2": 1.09, "RPBE": 0.82, "ωB97M-V": 1.43}, {"member": "Sb(CH₃)₃(g) → Sb(CH₃)₂* + CH₃*", "r²SCAN+rVV10": 2.48, "HSE06-D3(BJ)": 2.62, "rev-vdW-DF2": 2.25, "RPBE": 2.34}, {"member": "SiH₄(g) → SiH₃* + H*", "r²SCAN+rVV10": 0.76, "HSE06-D3(BJ)": 0.72, "rev-vdW-DF2": 0.8, "RPBE": 0.92, "ωB97M-V": 0.95}, {"member": "Si₂H₆(g) → SiH₃* + SiH₃*", "note": "Its own record lists a doubt. Its reaction energy is for the product in which SiH₃ goes to the In atom and SiH₃ to the P atom, and its other values are for a path on which SiH₃ goes to the P atom and SiH₃ to the In atom.", "r²SCAN+rVV10": 1.0, "HSE06-D3(BJ)": 0.95, "rev-vdW-DF2": 1.01, "RPBE": 1.19}, {"member": "Zn(CH₃)₂(g) → ZnCH₃* + CH₃*", "note": "A path with no barrier was found. The rise from the adsorbed complex is unknown."}, {"member": "Zn(C₂H₅)₂(g) → ZnC₂H₅* + C₂H₅*", "note": "A path with no barrier was found. The rise from the adsorbed complex is unknown."}], "agreement": {"margin": 0.03, "all methods but RPBE": {"on_each_member's_sign": {"agree": 11, "disagree": 0, "too_close_to_tell": 1}, "on_each_pair's_order": {"agree": 58, "disagree": 5, "too_close_to_tell": 3}}, "all methods": {"on_each_member's_sign": {"agree": 11, "disagree": 0, "too_close_to_tell": 1}, "on_each_pair's_order": {"agree": 51, "disagree": 13, "too_close_to_tell": 2}}, "HSE06-D3(BJ) against r²SCAN+rVV10": {"on_each_member's_sign": {"agree": 12, "disagree": 0}, "on_each_pair's_order": {"agree": 61, "disagree": 2, "too_close_to_tell": 3}, "mean_difference": 0.0692, "mean_absolute_difference_as_percent_of_the_mean_size": 12.0, "mean_absolute_difference_in_changes_between_members_as_percent_of_their_mean_size": 17.3}, "rev-vdW-DF2 against r²SCAN+rVV10": {"on_each_member's_sign": {"agree": 12, "disagree": 0}, "on_each_pair's_order": {"agree": 61, "disagree": 0, "too_close_to_tell": 5}, "mean_difference": -0.0392, "mean_absolute_difference_as_percent_of_the_mean_size": 7.0, "mean_absolute_difference_in_changes_between_members_as_percent_of_their_mean_size": 12.8}, "ωB97M-V against r²SCAN+rVV10": {"on_each_member's_sign": {"agree": 8, "disagree": 0, "too_close_to_tell": 1}, "on_each_pair's_order": {"agree": 33, "disagree": 3}, "mean_difference": 0.204, "mean_absolute_difference_as_percent_of_the_mean_size": 34.0, "mean_absolute_difference_in_changes_between_members_as_percent_of_their_mean_size": 43.4}, "RPBE against r²SCAN+rVV10": {"on_each_member's_sign": {"agree": 11, "disagree": 0, "too_close_to_tell": 1}, "on_each_pair's_order": {"agree": 56, "disagree": 8, "too_close_to_tell": 2}, "mean_difference": -0.0942, "mean_absolute_difference_as_percent_of_the_mean_size": 18.5, "mean_absolute_difference_in_changes_between_members_as_percent_of_their_mean_size": 30.9}}}, {"quantity": "the saddle's energy from the gas, in eV", "methods_and_checks": ["Plane-wave PAW DFT on slabs in the DFT code, with no zero-point terms. A learned potential proposed the structures, r²SCAN+rVV10 converged them, and any other method is a single point on those. This sort of step missed our check against measurements. Against 3 measured activation energies of hydrides' and HCl's sticking on Si(001) and Ge(001), with zero-point terms added and the lowest of our mechanisms for each, r²SCAN+rVV10 was off by 0.33 eV on average (98% of their mean size), and too low in each. On the same structures the error was 0.26 eV (77%) in HSE06-D3(BJ), 0.21 eV (62%) in rev-vdW-DF2, 0.19 eV (57%) in RPBE. An apparent activation energy of sticking is only a rough measure of the saddle's energy from the gas. RPBE has no dispersion term, so can put a state that dispersion binds, as it does a large adsorbed molecule, far too high. The methods' agreement is therefore also counted without it."], "members": [{"member": "Al(CH₃)₃(g) → Al(CH₃)₂* + CH₃*", "r²SCAN+rVV10": -1.07, "HSE06-D3(BJ)": -1.19, "rev-vdW-DF2": -0.85, "RPBE": -0.35, "ωB97M-V": -1.12}, {"member": "AsH₂C(CH₃)₃(g) → AsHC(CH₃)₃* + H*", "r²SCAN+rVV10": 0.1, "HSE06-D3(BJ)": 0.03, "rev-vdW-DF2": 0.22, "RPBE": 0.59, "ωB97M-V": 0.42}, {"member": "AsH₃(g) → AsH₂* + H*", "r²SCAN+rVV10": 0.31, "HSE06-D3(BJ)": 0.25, "rev-vdW-DF2": 0.41, "RPBE": 0.7, "ωB97M-V": 0.6}, {"member": "CBr₄(g) → CBr₃* + Br*", "note": "Its reaction energy is for the product in which CBr₃ goes to the P atom and Br to the In atom, and its other values are for a path on which CBr₃ goes to the In atom and Br to the P atom.", "r²SCAN+rVV10": -0.1, "HSE06-D3(BJ)": -0.04, "rev-vdW-DF2": -0.08, "RPBE": 0.41, "ωB97M-V": 0.48}, {"member": "CCl₄(g) → CCl₃* + Cl*", "r²SCAN+rVV10": -0.1, "HSE06-D3(BJ)": 0.1, "rev-vdW-DF2": -0.06, "RPBE": 0.34}, {"member": "Ga(CH₃)₃(g) → Ga(CH₃)₂* + CH₃*", "note": "A path with no barrier was found."}, {"member": "Ga(C₂H₅)₃(g) → Ga(C₂H₅)₂* + C₂H₅*", "note": "Its value was withheld."}, {"member": "GaCl₃(g) → GaCl₂* + Cl*", "note": "Its own record lists a doubt. Its saddle is very loose, or another motion's.", "r²SCAN+rVV10": -1.67, "HSE06-D3(BJ)": -1.89, "rev-vdW-DF2": -1.49, "RPBE": -0.99, "ωB97M-V": -1.72}, {"member": "H₂O(g) → OH* + H*", "r²SCAN+rVV10": 0.26, "HSE06-D3(BJ)": 0.41, "rev-vdW-DF2": 0.38, "RPBE": 0.66, "ωB97M-V": 0.47}, {"member": "H₂S(g) → SH* + H*", "r²SCAN+rVV10": -0.25, "HSE06-D3(BJ)": -0.22, "rev-vdW-DF2": -0.13, "RPBE": 0.15, "ωB97M-V": 0.06}, {"member": "In(CH₃)₃(g) → In(CH₃)₂* + CH₃*", "note": "Its value was withheld."}, {"member": "PH₂C(CH₃)₃(g) → PHC(CH₃)₃* + H*", "r²SCAN+rVV10": 0.09, "HSE06-D3(BJ)": 0.02, "rev-vdW-DF2": 0.23, "RPBE": 0.76, "ωB97M-V": 0.39}, {"member": "Sb(CH₃)₃(g) → Sb(CH₃)₂* + CH₃*", "r²SCAN+rVV10": 1.66, "HSE06-D3(BJ)": 1.63, "rev-vdW-DF2": 1.58, "RPBE": 2.1}, {"member": "SiH₄(g) → SiH₃* + H*", "r²SCAN+rVV10": 0.54, "HSE06-D3(BJ)": 0.46, "rev-vdW-DF2": 0.65, "RPBE": 0.92, "ωB97M-V": 0.72}, {"member": "Si₂H₆(g) → SiH₃* + SiH₃*", "note": "Its own record lists a doubt. Its reaction energy is for the product in which SiH₃ goes to the In atom and SiH₃ to the P atom, and its other values are for a path on which SiH₃ goes to the P atom and SiH₃ to the In atom.", "r²SCAN+rVV10": 0.62, "HSE06-D3(BJ)": 0.41, "rev-vdW-DF2": 0.69, "RPBE": 1.19}, {"member": "Zn(CH₃)₂(g) → ZnCH₃* + CH₃*", "note": "A path with no barrier was found."}, {"member": "Zn(C₂H₅)₂(g) → ZnC₂H₅* + C₂H₅*", "note": "A path with no barrier was found."}], "agreement": {"margin": 0.03, "all methods but RPBE": {"on_each_member's_sign": {"agree": 7, "disagree": 3, "too_close_to_tell": 2}, "on_each_pair's_order": {"agree": 56, "disagree": 6, "too_close_to_tell": 4}}, "all methods": {"on_each_member's_sign": {"agree": 7, "disagree": 3, "too_close_to_tell": 2}, "on_each_pair's_order": {"agree": 54, "disagree": 9, "too_close_to_tell": 3}}, "HSE06-D3(BJ) against r²SCAN+rVV10": {"on_each_member's_sign": {"agree": 9, "disagree": 1, "too_close_to_tell": 2}, "on_each_pair's_order": {"agree": 59, "disagree": 4, "too_close_to_tell": 3}, "mean_difference": -0.035, "mean_absolute_difference_as_percent_of_the_mean_size": 19.2, "mean_absolute_difference_in_changes_between_members_as_percent_of_their_mean_size": 16.2}, "rev-vdW-DF2 against r²SCAN+rVV10": {"on_each_member's_sign": {"agree": 12, "disagree": 0}, "on_each_pair's_order": {"agree": 63, "disagree": 0, "too_close_to_tell": 3}, "mean_difference": 0.0967, "mean_absolute_difference_as_percent_of_the_mean_size": 19.5, "mean_absolute_difference_in_changes_between_members_as_percent_of_their_mean_size": 9.5}, "ωB97M-V against r²SCAN+rVV10": {"on_each_member's_sign": {"agree": 7, "disagree": 2}, "on_each_pair's_order": {"agree": 32, "disagree": 2, "too_close_to_tell": 2}, "mean_difference": 0.232, "mean_absolute_difference_as_percent_of_the_mean_size": 52.2, "mean_absolute_difference_in_changes_between_members_as_percent_of_their_mean_size": 28.0}, "RPBE against r²SCAN+rVV10": {"on_each_member's_sign": {"agree": 9, "disagree": 3}, "on_each_pair's_order": {"agree": 62, "disagree": 2, "too_close_to_tell": 2}, "mean_difference": 0.507, "mean_absolute_difference_as_percent_of_the_mean_size": 90.0, "mean_absolute_difference_in_changes_between_members_as_percent_of_their_mean_size": 15.5}}}, {"quantity": "the adsorption energy, in eV", "methods_and_checks": ["Plane-wave PAW DFT on slabs in the DFT code, with no zero-point terms. A learned potential proposed the structures, r²SCAN+rVV10 converged them, and any other method is a single point on those. This sort of step missed our check against measurements. Against 3 measured activation energies of hydrides' and HCl's sticking on Si(001) and Ge(001), with zero-point terms added and the lowest of our mechanisms for each, r²SCAN+rVV10 was off by 0.33 eV on average (98% of their mean size), and too low in each. On the same structures the error was 0.26 eV (77%) in HSE06-D3(BJ), 0.21 eV (62%) in rev-vdW-DF2, 0.19 eV (57%) in RPBE. An apparent activation energy of sticking is only a rough measure of the saddle's energy from the gas. RPBE has no dispersion term, so can put a state that dispersion binds, as it does a large adsorbed molecule, far too high. The methods' agreement is therefore also counted without it."], "members": [{"member": "Al(CH₃)₃(g) → Al(CH₃)₂* + CH₃*", "r²SCAN+rVV10": -1.17, "HSE06-D3(BJ)": -1.26, "rev-vdW-DF2": -0.89, "RPBE": -0.36, "ωB97M-V": -1.15}, {"member": "AsH₂C(CH₃)₃(g) → AsHC(CH₃)₃* + H*", "r²SCAN+rVV10": -0.91, "HSE06-D3(BJ)": -1.11, "rev-vdW-DF2": -0.74, "RPBE": 0.05, "ωB97M-V": -0.94}, {"member": "AsH₃(g) → AsH₂* + H*", "r²SCAN+rVV10": -0.51, "HSE06-D3(BJ)": -0.65, "rev-vdW-DF2": -0.4, "RPBE": 0.03, "ωB97M-V": -0.51}, {"member": "CBr₄(g) → CBr₃* + Br*", "note": "Its reaction energy is for the product in which CBr₃ goes to the P atom and Br to the In atom, and its other values are for a path on which CBr₃ goes to the In atom and Br to the P atom.", "r²SCAN+rVV10": -0.76, "HSE06-D3(BJ)": -0.83, "rev-vdW-DF2": -0.67, "RPBE": -0.05, "ωB97M-V": -0.52}, {"member": "CCl₄(g) → CCl₃* + Cl*", "r²SCAN+rVV10": -0.45, "HSE06-D3(BJ)": -0.5, "rev-vdW-DF2": -0.37, "RPBE": 0.12}, {"member": "Ga(CH₃)₃(g) → Ga(CH₃)₂* + CH₃*", "r²SCAN+rVV10": -0.86, "HSE06-D3(BJ)": -1.01, "rev-vdW-DF2": -0.71, "RPBE": -0.09, "ωB97M-V": -0.85}, {"member": "Ga(C₂H₅)₃(g) → Ga(C₂H₅)₂* + C₂H₅*", "note": "Its own record lists a doubt.", "r²SCAN+rVV10": -1.14, "HSE06-D3(BJ)": -1.27, "rev-vdW-DF2": -0.92, "RPBE": 0.01, "ωB97M-V": -1.12}, {"member": "GaCl₃(g) → GaCl₂* + Cl*", "note": "Its own record lists a doubt.", "r²SCAN+rVV10": -2.11, "HSE06-D3(BJ)": -2.27, "rev-vdW-DF2": -1.83, "RPBE": -1.31, "ωB97M-V": -2.12}, {"member": "H₂O(g) → OH* + H*", "r²SCAN+rVV10": -0.63, "HSE06-D3(BJ)": -0.56, "rev-vdW-DF2": -0.51, "RPBE": -0.21, "ωB97M-V": -0.59}, {"member": "H₂S(g) → SH* + H*", "r²SCAN+rVV10": -0.52, "HSE06-D3(BJ)": -0.58, "rev-vdW-DF2": -0.46, "RPBE": -0.06, "ωB97M-V": -0.5}, {"member": "In(CH₃)₃(g) → In(CH₃)₂* + CH₃*", "r²SCAN+rVV10": -0.95, "HSE06-D3(BJ)": -1.08, "rev-vdW-DF2": -0.77, "RPBE": -0.15, "ωB97M-V": -0.92}, {"member": "PH₂C(CH₃)₃(g) → PHC(CH₃)₃* + H*", "r²SCAN+rVV10": -1.03, "HSE06-D3(BJ)": -1.2, "rev-vdW-DF2": -0.86, "RPBE": -0.06, "ωB97M-V": -1.04}, {"member": "Sb(CH₃)₃(g) → Sb(CH₃)₂* + CH₃*", "r²SCAN+rVV10": -0.82, "HSE06-D3(BJ)": -0.99, "rev-vdW-DF2": -0.67, "RPBE": -0.24}, {"member": "SiH₄(g) → SiH₃* + H*", "r²SCAN+rVV10": -0.22, "HSE06-D3(BJ)": -0.26, "rev-vdW-DF2": -0.16, "RPBE": 0.06, "ωB97M-V": -0.23}, {"member": "Si₂H₆(g) → SiH₃* + SiH₃*", "note": "Its own record lists a doubt. Its reaction energy is for the product in which SiH₃ goes to the In atom and SiH₃ to the P atom, and its other values are for a path on which SiH₃ goes to the P atom and SiH₃ to the In atom.", "r²SCAN+rVV10": -0.39, "HSE06-D3(BJ)": -0.54, "rev-vdW-DF2": -0.32, "RPBE": 0.21}, {"member": "Zn(CH₃)₂(g) → ZnCH₃* + CH₃*", "r²SCAN+rVV10": -0.6, "HSE06-D3(BJ)": -0.7, "rev-vdW-DF2": -0.41, "RPBE": 0.23, "ωB97M-V": -0.59}, {"member": "Zn(C₂H₅)₂(g) → ZnC₂H₅* + C₂H₅*", "r²SCAN+rVV10": -0.73, "HSE06-D3(BJ)": -0.8, "rev-vdW-DF2": -0.5, "RPBE": 0.23, "ωB97M-V": -0.7}], "agreement": {"margin": 0.03, "all methods but RPBE": {"on_each_member's_sign": {"agree": 17, "disagree": 0}, "on_each_pair's_order": {"agree": 115, "disagree": 8, "too_close_to_tell": 13}}, "all methods": {"on_each_member's_sign": {"agree": 9, "disagree": 6, "too_close_to_tell": 2}, "on_each_pair's_order": {"agree": 78, "disagree": 37, "too_close_to_tell": 21}}, "HSE06-D3(BJ) against r²SCAN+rVV10": {"on_each_member's_sign": {"agree": 17, "disagree": 0}, "on_each_pair's_order": {"agree": 126, "disagree": 2, "too_close_to_tell": 8}, "mean_difference": -0.106, "mean_absolute_difference_as_percent_of_the_mean_size": 14.1, "mean_absolute_difference_in_changes_between_members_as_percent_of_their_mean_size": 16.3}, "rev-vdW-DF2 against r²SCAN+rVV10": {"on_each_member's_sign": {"agree": 17, "disagree": 0}, "on_each_pair's_order": {"agree": 124, "disagree": 1, "too_close_to_tell": 11}, "mean_difference": 0.154, "mean_absolute_difference_as_percent_of_the_mean_size": 18.9, "mean_absolute_difference_in_changes_between_members_as_percent_of_their_mean_size": 18.6}, "ωB97M-V against r²SCAN+rVV10": {"on_each_member's_sign": {"agree": 14, "disagree": 0}, "on_each_pair's_order": {"agree": 82, "disagree": 2, "too_close_to_tell": 7}, "mean_difference": 0.0257, "mean_absolute_difference_as_percent_of_the_mean_size": 4.0, "mean_absolute_difference_in_changes_between_members_as_percent_of_their_mean_size": 11.3}, "RPBE against r²SCAN+rVV10": {"on_each_member's_sign": {"agree": 9, "disagree": 6, "too_close_to_tell": 2}, "on_each_pair's_order": {"agree": 88, "disagree": 31, "too_close_to_tell": 17}, "mean_difference": 0.718, "mean_absolute_difference_as_percent_of_the_mean_size": 88.5, "mean_absolute_difference_in_changes_between_members_as_percent_of_their_mean_size": 59.4}}}, {"quantity": "the reaction energy, in eV", "methods_and_checks": ["Plane-wave PAW DFT on slabs in the DFT code, with no zero-point terms. A learned potential proposed the structures, r²SCAN+rVV10 converged them, and any other method is a single point on those. This sort of step missed our check against measurements. Against 3 measured activation energies of hydrides' and HCl's sticking on Si(001) and Ge(001), with zero-point terms added and the lowest of our mechanisms for each, r²SCAN+rVV10 was off by 0.33 eV on average (98% of their mean size), and too low in each. On the same structures the error was 0.26 eV (77%) in HSE06-D3(BJ), 0.21 eV (62%) in rev-vdW-DF2, 0.19 eV (57%) in RPBE. An apparent activation energy of sticking is only a rough measure of the saddle's energy from the gas. RPBE has no dispersion term, so can put a state that dispersion binds, as it does a large adsorbed molecule, far too high. The methods' agreement is therefore also counted without it."], "members": [{"member": "Al(CH₃)₃(g) → Al(CH₃)₂* + CH₃*", "r²SCAN+rVV10": -1.08, "HSE06-D3(BJ)": -1.2, "rev-vdW-DF2": -0.88, "RPBE": -0.41, "ωB97M-V": -1.11}, {"member": "AsH₂C(CH₃)₃(g) → AsHC(CH₃)₃* + H*", "r²SCAN+rVV10": -1.14, "HSE06-D3(BJ)": -1.28, "rev-vdW-DF2": -0.99, "RPBE": -0.48, "ωB97M-V": -1.19}, {"member": "AsH₃(g) → AsH₂* + H*", "r²SCAN+rVV10": -1.05, "HSE06-D3(BJ)": -1.15, "rev-vdW-DF2": -0.91, "RPBE": -0.69, "ωB97M-V": -1.07}, {"member": "CBr₄(g) → CBr₃* + Br*", "note": "Its reaction energy is for the product in which CBr₃ goes to the P atom and Br to the In atom, and its other values are for a path on which CBr₃ goes to the In atom and Br to the P atom.", "r²SCAN+rVV10": -2.77, "HSE06-D3(BJ)": -2.99, "rev-vdW-DF2": -2.48, "RPBE": -1.63, "ωB97M-V": -2.79}, {"member": "CCl₄(g) → CCl₃* + Cl*", "r²SCAN+rVV10": -2.43, "HSE06-D3(BJ)": -2.56, "rev-vdW-DF2": -2.17, "RPBE": -1.46}, {"member": "Ga(CH₃)₃(g) → Ga(CH₃)₂* + CH₃*", "r²SCAN+rVV10": -1.16, "HSE06-D3(BJ)": -1.32, "rev-vdW-DF2": -1.0, "RPBE": -0.5, "ωB97M-V": -1.18}, {"member": "Ga(C₂H₅)₃(g) → Ga(C₂H₅)₂* + C₂H₅*", "note": "Its own record lists a doubt. In RPBE another of its products lies lower.", "r²SCAN+rVV10": -1.44, "HSE06-D3(BJ)": -1.61, "rev-vdW-DF2": -1.25, "RPBE": -0.4, "ωB97M-V": -1.47}, {"member": "GaCl₃(g) → GaCl₂* + Cl*", "note": "Its own record lists a doubt.", "r²SCAN+rVV10": -1.67, "HSE06-D3(BJ)": -1.9, "rev-vdW-DF2": -1.49, "RPBE": -0.96, "ωB97M-V": -1.74}, {"member": "H₂O(g) → OH* + H*", "r²SCAN+rVV10": -0.48, "HSE06-D3(BJ)": -0.38, "rev-vdW-DF2": -0.34, "RPBE": -0.15, "ωB97M-V": -0.45}, {"member": "H₂S(g) → SH* + H*", "r²SCAN+rVV10": -1.15, "HSE06-D3(BJ)": -1.2, "rev-vdW-DF2": -0.98, "RPBE": -0.77, "ωB97M-V": -1.17}, {"member": "In(CH₃)₃(g) → In(CH₃)₂* + CH₃*", "note": "In RPBE another of its products lies lower.", "r²SCAN+rVV10": -1.45, "HSE06-D3(BJ)": -1.62, "rev-vdW-DF2": -1.24, "RPBE": -0.62, "ωB97M-V": -1.47}, {"member": "PH₂C(CH₃)₃(g) → PHC(CH₃)₃* + H*", "r²SCAN+rVV10": -0.87, "HSE06-D3(BJ)": -0.99, "rev-vdW-DF2": -0.73, "RPBE": -0.28, "ωB97M-V": -0.91}, {"member": "Sb(CH₃)₃(g) → Sb(CH₃)₂* + CH₃*", "r²SCAN+rVV10": -1.16, "HSE06-D3(BJ)": -1.37, "rev-vdW-DF2": -1.06, "RPBE": -0.56}, {"member": "SiH₄(g) → SiH₃* + H*", "r²SCAN+rVV10": -0.72, "HSE06-D3(BJ)": -0.86, "rev-vdW-DF2": -0.57, "RPBE": -0.26, "ωB97M-V": -0.76}, {"member": "Si₂H₆(g) → SiH₃* + SiH₃*", "note": "Its own record lists a doubt. Its reaction energy is for the product in which SiH₃ goes to the In atom and SiH₃ to the P atom, and its other values are for a path on which SiH₃ goes to the P atom and SiH₃ to the In atom.", "r²SCAN+rVV10": -1.15, "HSE06-D3(BJ)": -1.35, "rev-vdW-DF2": -1.01, "RPBE": -0.58}, {"member": "Zn(CH₃)₂(g) → ZnCH₃* + CH₃*", "r²SCAN+rVV10": -1.17, "HSE06-D3(BJ)": -1.29, "rev-vdW-DF2": -0.97, "RPBE": -0.59, "ωB97M-V": -1.19}, {"member": "Zn(C₂H₅)₂(g) → ZnC₂H₅* + C₂H₅*", "r²SCAN+rVV10": -1.38, "HSE06-D3(BJ)": -1.51, "rev-vdW-DF2": -1.16, "RPBE": -0.61, "ωB97M-V": -1.4}], "agreement": {"margin": 0.03, "all methods but RPBE": {"on_each_member's_sign": {"agree": 17, "disagree": 0}, "on_each_pair's_order": {"agree": 118, "disagree": 0, "too_close_to_tell": 18}}, "all methods": {"on_each_member's_sign": {"agree": 17, "disagree": 0}, "on_each_pair's_order": {"agree": 95, "disagree": 23, "too_close_to_tell": 18}}, "HSE06-D3(BJ) against r²SCAN+rVV10": {"on_each_member's_sign": {"agree": 17, "disagree": 0}, "on_each_pair's_order": {"agree": 118, "disagree": 0, "too_close_to_tell": 18}, "mean_difference": -0.136, "mean_absolute_difference_as_percent_of_the_mean_size": 11.3, "mean_absolute_difference_in_changes_between_members_as_percent_of_their_mean_size": 13.5}, "rev-vdW-DF2 against r²SCAN+rVV10": {"on_each_member's_sign": {"agree": 17, "disagree": 0}, "on_each_pair's_order": {"agree": 119, "disagree": 0, "too_close_to_tell": 17}, "mean_difference": 0.179, "mean_absolute_difference_as_percent_of_the_mean_size": 13.7, "mean_absolute_difference_in_changes_between_members_as_percent_of_their_mean_size": 9.4}, "ωB97M-V against r²SCAN+rVV10": {"on_each_member's_sign": {"agree": 14, "disagree": 0}, "on_each_pair's_order": {"agree": 83, "disagree": 0, "too_close_to_tell": 8}, "mean_difference": -0.0264, "mean_absolute_difference_as_percent_of_the_mean_size": 2.5, "mean_absolute_difference_in_changes_between_members_as_percent_of_their_mean_size": 4.1}, "RPBE against r²SCAN+rVV10": {"on_each_member's_sign": {"agree": 17, "disagree": 0}, "on_each_pair's_order": {"agree": 96, "disagree": 17, "too_close_to_tell": 23}, "mean_difference": 0.666, "mean_absolute_difference_as_percent_of_the_mean_size": 50.8, "mean_absolute_difference_in_changes_between_members_as_percent_of_their_mean_size": 45.9}}}]}